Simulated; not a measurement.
{"formula": "Mg2SiO4", "space_group": "P-3m1", "property": "large polarons", "method": {"name": "r²SCAN, by Fröhlich's model and Feynman's solution of it, from the band masses, the Born charges and the vibrations at Γ", "program": "dft", "known_error": "In our tests on six simple semiconductors and halides, the electrons' coupling lay within 20% of the value that follows from measurements in five (listed by Devreese, arXiv:cond-mat/0004497) and was half of it in CuCl (whose measured phonon we took from memory), and holes, edges of d or f bands and compounds of Pb, Bi or Po weren't tested."}, "notes": ["Masses are in electron masses, at the polar phonons' energy from each band edge, and α is the Fröhlich coupling. The model leaves out short-range forces, which can trap a carrier whatever its α.", "The remaining notes are on the crystal's structure and ground state.", "A real form can lie above another if it is made at high pressure or temperature. DFT can also misrank two forms, as r²SCAN puts rutile above anatase, and hcp Co above bcc.", "The gap in r²SCAN is typically 20 to 30% too narrow, by our tests."], "caution": "Some of these results are doubtful; see the notes after them.", "structure": {"cell": {"a": 5.939, "c": 4.777}, "sites": [["Mg", "1a", 0, 0, 0], ["Mg", "3f", 0.5, 0, 0.5], ["Si", "2d", "1/3", "2/3", 0.073], ["O", "2d", "1/3", "2/3", 0.735], ["O", "6i", 0.1884, 0.8116, 0.2233]], "relaxed_in": "r²SCAN", "starting_structure": "a calculated one from the Materials Project"}, "values": {"electron_frohlich_coupling": 2.06, "electron_polaron_binding_meV": 168, "electron_polaron_mass_m_e": 0.63, "hole_frohlich_coupling": 6.32, "hole_polaron_binding_meV": null, "hole_polaron_mass_m_e": null, "mean_longitudinal_polar_phonon_meV": 79}, "ground_state": {"method": "r²SCAN", "program": "dft", "energy_above_hull_meV_per_atom": 66, "magnetic_order": "none"}, "notes_on_the_results": {"notes": ["ε∞ is 2.71 and ε₀ is 7.50, and 1/ε∞ − 1/ε₀, as a mean over directions, is 0.235. The longitudinal polar modes that screen most lie between 36 and 130 meV. One mean stands for them only roughly.", "Electrons, at Γ: the conductivity mass is 0.42, and α uses ⟨√m⟩² = 0.42. Summed over the polar modes, α is 2.06, and with a mean phonon of 79 meV the length √(ħ/2mω) is 10.6 Å. The polaron is bound by 168 meV, and its mass is 0.63.", "Holes, at Γ: the conductivity mass is 3.9, and α uses ⟨√m⟩² = 4.1. Summed over the polar modes, α is 6.32, and with a mean phonon of 80 meV the length √(ħ/2mω) is 3.4 Å. The polaron is bound by 568 meV, and its mass is 43. The polaron's binding and mass count as no value, since so strongly coupled a carrier may well trap itself and hop, which a large polaron's model doesn't describe.", "The remaining notes are on the crystal's structure and ground state.", "The crystal lies 66 meV per atom above another structure of this formula, a measured one (COD 9014297) in space group Pnma."]}, "run_times": {"this_property": ["r²SCAN DFPT Γ-point phonons, permittivity and Born charges with their ground state (14 atoms, 80 k-points): 75 s on 16 vCPUs (AMD EPYC).", "r²SCAN single point with band energies (14 atoms, 80 k-points, bands at 56 k-points): 5 s on 4 vCPUs (AMD EPYC).", "Together these used 20 vCPU-minutes."]}}